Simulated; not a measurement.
{"formula": "CaAl4S7", "space_group": "Pmn2_1", "property": "point defect", "of": {"defect": "Si on Al's site", "site": ["Al", "4b", 0.1203, 0.6522, 0.2228]}, "method": {"name": "HSE06 supercell at one k-point, with the atoms held where r²SCAN left them after a search in PBEsol, and corrected for its size", "program": "VASP 6.6.1, with our DFT code for the band gap and the permittivities, and pydefect 0.10.1 for the correction"}, "notes": ["Only the nearest neighbours are listed, so longer bonds may be left out.", "The remaining notes are on the crystal's structure and ground state.", "The gap in r²SCAN is typically 20 to 30% too narrow, by our tests."], "caution": "Some of these results are doubtful; see the notes after them.", "values": {"host_band_gap_eV": 4.52, "stable_charges": [1, -1], "transition_levels": [{"charges": "+1/-1", "above_valence_band_eV": 3.31, "below_conduction_band_eV": 1.21}]}, "structure": {"cell": {"a": 15.119, "b": 6.263, "c": 6.065}, "sites": [["Ca", "2a", 0, 0.0793, 0], ["Al", "4b", 0.1203, 0.6522, 0.2228], ["Al", "4b", 0.2493, 0.8352, 0.7341], ["S", "2a", 0, 0.812, 0.3603], ["S", "4b", 0.1184, 0.7286, 0.8612], ["S", "4b", 0.1191, 0.3064, 0.3114], ["S", "4b", 0.2448, 0.8176, 0.3543]], "relaxed_in": "r²SCAN", "starting_structure": "a guess, made by putting other elements into another crystal's structure, and relaxing or resizing it with learned potentials"}, "ground_state": {"method": "r²SCAN", "program": "our DFT code", "energy_above_hull_meV_per_atom": 53, "magnetic_order": "none"}, "notes_on_the_results": {"notes": ["Charges from +1 to −1 were calculated, in a supercell of 96 atoms whose images lie 12.5 Å apart. There, at one mean-value k-point, away from Γ, VASP relaxed 13 defect structures with PBEsol, and then, with r²SCAN, the best at each charge that the defect held. A relaxation stops, often at its first step in the second functional, once it is predicted to gain under 4 meV more in the first or 8 meV in the second, and that gain is counted. One that runs out of steps may have up to 50 meV left. The size correction (after Kumagai and Oba) uses a static permittivity of 6.9 to 8.2 by axis. Of two sites it is on the one that is lowest at a charge of +1, by 0.26 eV in PBEsol. Its other charges were started only there, and on another site its levels may differ.", "VASP then ran HSE06 on three of the defect's structures and on the perfect cell, with the atoms held. Those are the states that were stable in r²SCAN or might become so, and the hybrid hasn't tested any other charge. The valence-band top is the perfect cell's highest level, moved by r²SCAN's step from its k-point to the true top, and the gap of 4.5 eV is HSE06's by our DFT code.", "As the Fermi level rises through the gap, the defect's charge goes from +1 to −1. (+1/−1) lies 3.31 eV above the valence-band top and 1.21 eV below the conduction-band bottom. It takes more than one electron at once (negative U), and there the charge 0 lies 0.39 eV higher.", "Counting from the valence-band top, the study from r²SCAN's energies, in the same gap, has (+1/−1) at 3.32 eV.", "At a charge of +1, it has 4 S at 2.12 to 2.17 Å, where Al had 4 S at 2.23 to 2.29 Å. At a charge of −1, it has 3 S at 2.26 to 2.34 Å, where Al had 4 S at 2.23 to 2.29 Å (of which 1 S is now 3.21 Å away), and lies 0.5 Å off the site, and 2 S atoms have moved 0.9 to 1.2 Å away from the defect's site.", "HSE06 often makes so wide a gap too narrow, by a few tenths of an eV or, in the widest, by over 2 eV, so levels may lie further from one edge or both than is given, and one just inside the true gap may be missed."], "on_the_method": {"known_error": "Twenty donors' levels were 0.13 eV from measured ones on average, but the eight deeper than 0.1 eV were 0.3 off and the worst 1.2."}}, "run_times": {"this_property": ["Our DFT code, r²SCAN single point (24 atoms, 18 k-points): 22 s on 4 vCPUs (AMD EPYC).", "Our DFT code, HSE06 single point with band energies (24 atoms, 12 k-points, bands at 5 k-points): 2.7 min on 16 vCPUs (AMD EPYC).", "Our DFT code, r²SCAN single point with band energies (24 atoms, 36 k-points, bands at 4 k-points): 35 s on 4 vCPUs (AMD EPYC).", "Our DFT code, r²SCAN DFPT Γ-point phonons, permittivity and Born charges with their ground state (24 atoms, 18 k-points, further k-points of its own for the field's response): 76 s on 16 vCPUs (AMD EPYC).", "pydefect, finite-size charge corrections, 14 runs: 2 to 4 s each on 4 vCPUs (AMD EPYC), summing to 37 s.", "Its runs, timed or not, include those on the perfect crystal, and the semilocal search for the defect's structures."]}}